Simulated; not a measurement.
{"material": "AlN with Sr on 12.5% of the cation sites and Sn on 12.5% of the cation sites, stress-free", "wanted": "its permittivity, stiffness and piezoelectric constants", "series": ["AlN with 6 X on cation sites and 6 Sn on cation sites, in a cell of 48 formula units, stress-free: the element X changes", "AlN with 6 Sr on cation sites and 6 X on cation sites, in a cell of 48 formula units, stress-free: the element X changes", "AlN with n Sr on cation sites and n Sn on cation sites, in a cell of 48 formula units, stress-free: the number n changes"], "method": "Plane-wave PAW DFT in our DFT code, at 0 K, in a neutral periodic cell of 48 formula units, Al36Sr6Sn6N48, with a smooth cutoff centred at 570 eV (510 in HSE06). Structures were searched with the learned potential PET-MAD, and relaxed on the forces of r²SCAN+rVV10. The cations are in one fixed quasi-random arrangement. The cell's a and c are relaxed, and it keeps its hexagonal shape. Values in r²SCAN, PBEsol, LDA and HSE06 are each relaxed again in that functional, on its own lattice. Gaps are between the last filled and the first empty level on four k-points that include Γ, after a search for lower electronic states. Optical permittivities and Born charges are by perturbation theory, on k-points that our DFT code refines. The ions' harmonic response, the stiffness and the Berry phases are by finite differences on the k-point (¼, ¼, ¼), and in HSE06 on those four points.", "definitions": "Permittivities are relative and at fixed strain, stiffnesses are at fixed field, and piezoelectric constants are the proper ones. All are those of one domain, with no part from moving walls, hopping defects or a change of phase. Axis 3 is c, from a cation to the anion that it bonds along c, and the tensors are averaged about it. d33f = e33/C33 and e31f = e31 − e33·C13/C33 are a clamped film's, kt² = e33²/(e33² + ε₀·ε33·C33), and the sound speed is the longitudinal one at open circuit. The effective polar frequency is that at which one vibration with all the Born charges' strength would give the ions' part of the permittivity. The shifts are means along axis 3, for a field or a strain along it, and linearity is tested only there. Coordinations are Hoppe's effective ones.", "known_errors": ["Mean errors of r²SCAN+rVV10 against measurements at room temperature, with marks that were set beforehand: undoped wurtzites' stiffness, 5% on 15 values (mark 10%); undoped wurtzites' piezoelectric constants, 17% on 6 values (mark 20%); undoped wurtzites' static permittivity, 8% on 5 values (mark 15%); AlScN's stiffness, 5% on 14 values (mark 10%) and 8% on 6 changes with doping (mark 50%); AlScN's piezoelectric constants e, 10% on 11 values (mark 20%) and 22% on 2 changes with doping (mark 50%); AlScN's piezoelectric constants d, 13% on 7 values (mark 30%); d33 in wurtzite alloys other than AlScN, 57% on 4 values (mark 30%), which misses; their gain in d33, 37% on 6 changes with doping (mark 50%); AlN alloys' coupling, 36% on 7 values (mark 30%) and 65% on 2 changes with doping (mark 50%), which misses; AlN alloys' sound speed, 6% on 5 values (mark 7%) and 20% on 3 changes with doping (mark 50%); AlN alloys' static permittivity, 19% on 8 values (mark 20%); wurtzites' optical permittivity, 12% on 11 values (mark 10%) and 37% on 5 changes with doping (mark 50%), which misses.", "For AlN and its alloys alone, the sizes were off by these amounts: static permittivity −35 to +15% (9 values); constants e −13 to +24% (14 values); constants d −22 to +28% (9 values); coupling −4 to +94% (7 values); stiffness −16 to +14% (19 values); optical permittivity −6 to −3% (3 values).", "Most alloys' measured values are films' or resonators', and laboratories differ by up to about half, so that error may not all be the method's. Strained films, GaN's piezoelectric constants and hosts other than AlN, GaN and ZnO weren't checked against measurements.", "Against denser k-meshes, in three alloys, the semilocal permittivities, stiffnesses and e33 moved by 0.2% at most, and the shears' e by under 2%.", "In 8 polar cells VASP, along our DFT code's patterns of shifts, differed on average by 12.6% in the ions' part of ε33, 1.2% in e33 and 0.3% in C33.", "In 12 nitride alloys, the standard deviation between two or three quasi-random arrangements was 0 to 8% in e33, 1 to 12% in d33f and 0 to 5% in ε33."], "phases": {"wurtzite": {"static_permittivity_33": {"r²SCAN+rVV10": 10.69, "r²SCAN": 10.75, "PBEsol": 11.54, "LDA": 11.21, "HSE06": 10.55}, "static_permittivity_11": {"r²SCAN+rVV10": 9.62, "r²SCAN": 9.65, "PBEsol": 10.34, "LDA": 10.09, "HSE06": 9.41}, "optical_permittivity_33": {"r²SCAN+rVV10": 5.07, "r²SCAN": 5.05, "PBEsol": 5.65, "LDA": 5.52, "HSE06": 4.81}, "optical_permittivity_11": {"r²SCAN+rVV10": 4.94, "r²SCAN": 4.91, "PBEsol": 5.45, "LDA": 5.34, "HSE06": 4.7}, "e33_C_per_m2": {"r²SCAN+rVV10": 1.11, "r²SCAN": 1.06, "PBEsol": 1.18, "LDA": 1.25, "HSE06": 1.1}, "e31_C_per_m2": {"r²SCAN+rVV10": -0.52, "r²SCAN": -0.49, "PBEsol": -0.54, "LDA": -0.57, "HSE06": -0.51}, "e15_C_per_m2": {"r²SCAN+rVV10": -0.37, "r²SCAN": -0.35, "PBEsol": -0.39, "LDA": -0.41, "HSE06": -0.36}, "d33_pm_per_V": {"r²SCAN+rVV10": 5.6, "r²SCAN": 5.3, "PBEsol": 6.5, "LDA": 6.6, "HSE06": 5.6}, "d31_pm_per_V": {"r²SCAN+rVV10": -2.6, "r²SCAN": -2.5, "PBEsol": -3.0, "LDA": -3.0, "HSE06": -2.6}, "d15_pm_per_V": {"r²SCAN+rVV10": -4.5, "r²SCAN": -4.3, "PBEsol": -5.1, "LDA": -5.2, "HSE06": -4.3}, "d33f_pm_per_V": {"r²SCAN+rVV10": 3.83, "r²SCAN": 3.66, "PBEsol": 4.38, "LDA": 4.37, "HSE06": 3.81}, "e31f_C_per_m2": {"r²SCAN+rVV10": -0.9, "r²SCAN": -0.85, "PBEsol": -0.97, "LDA": -1.02, "HSE06": -0.89}, "thickness_coupling_kt2_percent": {"r²SCAN+rVV10": 4.3, "r²SCAN": 3.9, "PBEsol": 4.8, "LDA": 5.2, "HSE06": 4.3}, "C33_GPa": {"r²SCAN+rVV10": 290, "r²SCAN": 288, "PBEsol": 271, "LDA": 285, "HSE06": 289}, "C11_GPa": {"r²SCAN+rVV10": 290, "r²SCAN": 289, "PBEsol": 272, "LDA": 286, "HSE06": 292}, "C12_GPa": {"r²SCAN+rVV10": 122, "r²SCAN": 119, "PBEsol": 116, "LDA": 124, "HSE06": 121}, "C13_GPa": {"r²SCAN+rVV10": 99, "r²SCAN": 96, "PBEsol": 96, "LDA": 102, "HSE06": 99}, "C44_GPa": {"r²SCAN+rVV10": 82, "r²SCAN": 83, "PBEsol": 76, "LDA": 79, "HSE06": 84}, "sound_speed_along_c_km_per_s": {"r²SCAN+rVV10": 8.54, "r²SCAN": 8.51, "PBEsol": 8.28, "LDA": 8.41, "HSE06": 8.52}, "gap_eV": {"r²SCAN+rVV10": 1.12, "r²SCAN": 1.13, "PBEsol": 0.73, "LDA": 0.85, "HSE06": 1.98}, "lattice_constants_A": {"r²SCAN+rVV10": [3.258, 5.21], "r²SCAN": [3.264, 5.22], "PBEsol": [3.264, 5.215], "LDA": [3.237, 5.172], "HSE06": [3.259, 5.206]}, "what_explains_them_in_r²SCAN+rVV10": {"c_over_a": 1.599, "mean_u": 0.3823, "least_and_most_buckling_of_a_column_A": [0.2, 0.82], "volume_per_cation_site_A3": 23.95, "density_g_per_cm3": 4.163, "by_element": {"Al": {"coordination": 3.9, "bond_A": 1.908, "bader_charge_e": 2.49, "born_charge_11_33_e": [2.6, 2.69], "shift_against_N_pm_per_MV_per_cm": 0.25, "shift_against_N_pm_per_percent_of_strain": 0.63}, "Sn": {"coordination": 4.0, "bond_A": 2.073, "bader_charge_e": 1.99, "born_charge_11_33_e": [3.21, 3.38], "shift_against_N_pm_per_MV_per_cm": 0.33, "shift_against_N_pm_per_percent_of_strain": 1.29}, "Sr": {"coordination": 4.1, "bond_A": 2.388, "bader_charge_e": 1.41, "born_charge_11_33_e": [2.26, 2.23], "shift_against_N_pm_per_MV_per_cm": 0.29, "shift_against_N_pm_per_percent_of_strain": 2.03}, "N": {"coordination": 3.5, "bond_A": 1.93, "bader_charge_e": -2.29, "born_charge_11_33_e": [-2.63, -2.72]}}, "largest_shear_stress_that_the_held_shape_leaves_GPa": 1.7, "effective_polar_frequency_11_33_per_cm": [556, 524], "ions'_part_of_the_permittivity_33": {"linear": 5.62, "between fields of ±1 MV/cm": 5.61}, "with_the_ions_clamped": {"e33_C_per_m2": -0.46, "C33_GPa": 398}, "ions'_part_of_e33_C_per_m2": {"linear": 1.57, "between strains of ±0.5%": 1.57}}}}, "changes": {"from": "AlN, stress-free", "the wurtzite phase's static permittivity along c": {"r²SCAN+rVV10": 1.54, "r²SCAN": 1.58, "PBEsol": 1.75, "LDA": 1.68, "HSE06": 1.4, "methods_agree_on_the_sign": "yes"}, "the wurtzite phase's e33, in C/m²": {"r²SCAN+rVV10": -0.4, "r²SCAN": -0.4, "PBEsol": -0.41, "LDA": -0.39, "HSE06": -0.43, "methods_agree_on_the_sign": "yes"}, "the wurtzite phase's d33 with its plane clamped, in pm/V": {"r²SCAN+rVV10": -0.09, "r²SCAN": -0.15, "PBEsol": -0.1, "LDA": -0.06, "HSE06": -0.21, "methods_agree_on_the_sign": "yes"}, "the wurtzite phase's thickness coupling kt², in %": {"r²SCAN+rVV10": -2.5, "r²SCAN": -2.5, "PBEsol": -2.8, "LDA": -2.7, "HSE06": -2.8, "methods_agree_on_the_sign": "yes"}, "the wurtzite phase's C33, in GPa": {"r²SCAN+rVV10": -94, "r²SCAN": -96, "PBEsol": -83, "LDA": -86, "HSE06": -92, "methods_agree_on_the_sign": "yes"}}, "r²SCAN+rVV10_structure_of_the_wurtzite_phase": {"cell_A": [[9.774, 0.0, 0.0], [0.0, 11.286, 0.0], [0.0, 0.0, 10.42]], "fractional_positions": {"Al": "0.9955 0.9991 0.9944; 0.1555 0.2577 0.0055; 0.9984 0.1620 0.2475; 0.1590 0.4118 0.2522; 0.9941 0.0000 0.5004; 0.1490 0.2614 0.4954; 0.9891 0.1704 0.7431; 0.1481 0.4162 0.7463; 0.9980 0.4982 0.9943; 0.9972 0.6700 0.2585; 0.1582 0.9262 0.2625; 0.9921 0.5037 0.5084; 0.1464 0.7550 0.5014; 0.9894 0.6654 0.7418; 0.1531 0.9082 0.7425; 0.3248 0.1760 0.2585; 0.5026 0.4129 0.2568; 0.5069 0.2512 0.4882; 0.3240 0.4915 0.0180; 0.5138 0.7352 0.0019; 0.5104 0.9260 0.2678; 0.5181 0.7503 0.5009; 0.5155 0.8969 0.7403; 0.8362 0.2545 0.9870; 0.6725 0.1590 0.2604; 0.6775 0.9959 0.5022; 0.8342 0.2450 0.5040; 0.6705 0.1643 0.7311; 0.8385 0.4167 0.7464; 0.6749 0.5011 0.0011; 0.8353 0.7492 0.9892; 0.8383 0.9235 0.2575; 0.6788 0.5027 0.5079; 0.8372 0.7543 0.5073; 0.6837 0.6675 0.7452; 0.8442 0.9138 0.7460", "Sn": "0.1485 0.7497 0.0020; 0.5041 0.2618 0.0130; 0.3325 0.6692 0.2382; 0.3253 0.4948 0.4971; 0.8413 0.4095 0.2514; 0.6786 0.6733 0.2516", "Sr": "0.3439 0.9892 0.9975; 0.3369 0.0073 0.4970; 0.3155 0.1562 0.7405; 0.5078 0.4055 0.7518; 0.3362 0.6887 0.7627; 0.6684 0.0019 0.9852", "N": "0.9993 0.0026 0.1849; 0.1528 0.2534 0.1914; 0.9943 0.1652 0.4326; 0.1395 0.4226 0.4304; 0.0004 0.0083 0.6851; 0.1215 0.2679 0.6730; 0.9969 0.1673 0.9358; 0.1601 0.4207 0.9432; 0.0082 0.5093 0.1835; 0.1503 0.7602 0.2023; 0.9902 0.6615 0.4388; 0.1313 0.9051 0.4341; 0.9935 0.5038 0.6914; 0.1258 0.7567 0.6765; 0.9869 0.6540 0.9322; 0.1389 0.9113 0.9264; 0.3338 0.0042 0.2384; 0.5087 0.2483 0.2131; 0.3241 0.2186 0.4316; 0.5192 0.4232 0.4399; 0.3342 0.9439 0.7178; 0.5194 0.2202 0.6554; 0.3228 0.1980 0.9651; 0.4994 0.4403 0.9822; 0.3294 0.4826 0.2078; 0.5093 0.7644 0.1870; 0.3334 0.6792 0.4439; 0.5369 0.9002 0.4389; 0.3007 0.4889 0.6853; 0.5427 0.7455 0.6705; 0.3330 0.6570 0.0067; 0.5131 0.8651 0.9121; 0.6726 0.0006 0.2158; 0.8317 0.2386 0.1789; 0.6764 0.1650 0.4384; 0.8353 0.4123 0.4493; 0.6800 0.9966 0.6928; 0.8301 0.2524 0.6866; 0.6708 0.2056 0.9125; 0.8370 0.4182 0.9422; 0.6655 0.4966 0.1893; 0.8490 0.7587 0.1824; 0.6793 0.6620 0.4452; 0.8373 0.9144 0.4429; 0.7017 0.5134 0.6825; 0.8371 0.7531 0.6891; 0.6778 0.6571 0.9446; 0.8609 0.8996 0.9263"}}, "run_times": ["one phase's search with PET-MAD, and its r²SCAN+rVV10 relaxations in our DFT code, 2 runs (96 atoms): 182 to 359 s each on 8 vCPUs (Intel Xeon).", "r²SCAN+rVV10 relaxations and responses to fields and strains, for 1 phase, in our DFT code (96 atoms): 925 s on 16 vCPUs (AMD EPYC 9R45).", "the phases relaxed again in r²SCAN, in our DFT code, with steps from PET-MAD (96 atoms): 52 s on 8 vCPUs (Intel Xeon).", "r²SCAN relaxations and responses to fields and strains, for 1 phase, in our DFT code (96 atoms): 1,125 s on 16 vCPUs (Intel Xeon).", "the phases relaxed again in PBEsol, in our DFT code, with steps from PET-MAD (96 atoms): 70 s on 8 vCPUs (Intel Xeon).", "PBEsol relaxations and responses to fields and strains, for 1 phase, in our DFT code (96 atoms): 1,432 s on 16 vCPUs (AMD EPYC).", "the phases relaxed again in LDA, in our DFT code, with steps from PET-MAD (96 atoms): 70 s on 8 vCPUs (Intel Xeon).", "LDA relaxations and responses to fields and strains, for 1 phase, in our DFT code (96 atoms): 1,706 s on 16 vCPUs (Intel Xeon).", "HSE06 relaxations and responses to fields and strains, for 1 phase, in our DFT code (96 atoms): 7,312 s on 16 vCPUs (Intel Xeon)."]}